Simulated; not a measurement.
{"formula": "Sr2Pt5Si3", "space_group": "Ibam", "property": "Bader charges", "method": {"name": "r²SCAN, with Bader's analysis of the density", "program": "our DFT code", "known_error": "In our tests on over 100 crystals, our DFT code's and VASP's mean charges of an element differed by 0.01 e in the median, and by about 0.3 e at most, in perchlorates, where our DFT code's match a calculation with all the electrons."}, "notes": ["Sites are numbered by element in the order of the structure's list, and are given only where an element's atoms differ by 0.05 e or more.", "A Bader charge is not an oxidation state: in a salt it's usually smaller, and in an alloy it also counts how the atoms share the space.", "Our own script averages the atoms' charges, and gives any maximum of the density on a bond between two like atoms of a non-metal or metalloid to those atoms.", "Electrons between the atoms, as in an electride, count as an atom's unless the density has a maximum there.", "The values leave out spin–orbit coupling."], "structure": {"cell": {"a": 9.426, "b": 12.53, "c": 6.394}, "sites": [["Sr", "8j", 0.2435, 0.3664, 0], ["Pt", "4a", 0, 0, 0.25], ["Pt", "8g", 0, 0.2238, 0.25], ["Pt", "8j", 0.1205, 0.6111, 0], ["Si", "4b", 0.5, 0, 0.25], ["Si", "8j", 0.1256, 0.1173, 0]], "relaxed_in": "r²SCAN", "starting_structure": "a calculated one from the Alexandria database"}, "values": {"mean_charges_e": {"Sr": 1.44, "Pt": -1.28, "Si": 1.17}, "charges_of_unlike_sites_e": {"Pt1": -1.16, "Pt2": -1.11, "Pt3": -1.51}, "mean_basin_volumes_Å3": {"Sr": 16.8, "Pt": 24.1, "Si": 11.5}}, "ground_state": {"method": "r²SCAN", "program": "our DFT code", "energy_above_hull_meV_per_atom": 19, "magnetic_order": "none"}, "run_times": {"this_property": ["Our DFT code, r²SCAN single point with Bader charges (20 atoms, 256 k-points): 31 s on 16 vCPUs (AMD EPYC)."]}}